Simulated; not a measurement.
{"property": "adsorption energy", "adsorbate": "SF4", "adsorbate_name": "sulfur tetrafluoride", "adsorbate_formula": "F4S", "surface": "bare NiAl(110)", "series": ["Adsorption of fluorinating gases on bare NiAl(110), changing the gas", "Adsorption of compounds of S on bare NiAl(110), changing the ligands", "Adsorption of the compounds MF4 on bare NiAl(110), changing the central atom M", "Adsorption of SF4 on bare silicides and aluminides, changing the compound"], "definition": "The energy of the slab with one adsorbate, less those of the relaxed clean slab and the free adsorbate, so that a negative one means binding. It has no zero-point, thermal or spin–orbit term.", "method": "Plane-wave PAW DFT, with a dipole correction and Gaussian smearing of 0.2 eV, extrapolated to none. r²SCAN+rVV10 relaxed the slabs at a cutoff of 570 eV with a shifted 2×2 mesh, and their energies are single points with a Γ-centred 3×3 mesh. rev-vdW-DF2 and vdW-DF2 each relaxed the lowest structure and its references again, with no search of its own (so a looser form may be lower in it) and with the slab scaled to its own lattice, at 510 eV (570 for vdW-DF2). The free adsorbate is in a box, at Γ with 0.01 eV of smearing. The DFT code's cutoffs are the middle of a smooth edge, and its single points have its search for lower electronic states. The slab's runs have no spin.", "slab": "The slab was cut from the bulk crystal, with 4 atomic layers. The lowest 2 are held at the bulk's places. Its cell has 32 Ni and 32 Al, and one adsorbate on one side, which is 1.08 per nm².", "search": "The learned potential PET-MAD with D3 and another learned potential proposed poses from 208 starts and 48 further moves. DFT took a few steps in 20 trials, and went on to relax 14. The search was for the whole molecule, and didn't look for its reactions, whose products may lie much lower. Whichever whole structure was lowest was relaxed further, with a tolerance of 0.005 eV/Å, and 1 that then reacted was dropped, with any similar ones. Starts were put in contact, so a barrier may lie between the gas and a structure here.", "known_errors": "Against 16 measured energies of NH₃ and small organic molecules on Cu, Ag, Au and Pt, r²SCAN+rVV10 failed our check. It missed them by 0.22 eV on average (31% of their mean), always binding too strongly, and changes between like cases by 0.22 eV (42%). The other methods' errors in the energies were 11% in rev-vdW-DF2, 34% in vdW-DF2 and 55% in RPBE (4 cases). None of those adsorbates had F. Against the RPA on its own structures, on Cu, Ru, Mo and TiN, r²SCAN+rVV10 bound molecules more strongly by 0.42 eV on average (44%, in 38 cases), and atoms and radicals by 0.45 eV (12%, in 17). rev-vdW-DF2 did so by 21% and 13%. In 70 random cases, two searches that were at least as thorough as this one differed by over 0.05 eV in five (by up to 1.2 eV, or about 50%), and in a sixth only one of them found a minimum with the molecule whole. So a lower structure is missed in a few per cent or more. In 25 cases, 1.3 to 2 times the area moved the energy by 0.02 eV on average (1%), and 0.19 at most. On ten metallic faces two more held layers moved CO's and O's energies by 0.06 eV on average (2%), and by 0.13 at most.", "adsorption_energy_eV": {"r²SCAN+rVV10": -0.23, "rev-vdW-DF2": -0.18, "vdW-DF2": -0.21}, "agreement": "The 3 functionals agree on the sign. They span 0.05 eV, or 22% of r²SCAN+rVV10's value.", "lower_product_from_another_start": {"about": "So in r²SCAN+rVV10 the whole adsorbate is at best metastable. The barrier to this wasn't calculated and may be high, and other products may lie lower.", "binding": "It is split into S (bonded to the surface's Al and Ni), 2 × F (bonded to the surface's Al and Ni) and 2 × F (bonded to the surface's Al). Within the adsorbate 4 S–F bonds opened.", "energy_from_the_same_zero_eV": {"r²SCAN+rVV10": -9.13, "rev-vdW-DF2": -8.56, "vdW-DF2": -9.37}}, "in_r²SCAN+rVV10": {"geometry": {"about": "A bond here is a distance within 0.4 Å of the sum of two covalent radii, or 0.3 Å with H.", "binding": "No atom of it is within bonding distance of the surface, and it has no ordinary hydrogen bond.", "pair_that_comes_nearest_to_a_bond_ang": {"adsorbate F to surface Al": 2.94}, "height_of_its_lowest_F_over_the_outermost_Al_and_Ni_ang": 3.05, "its_most_changed_bonds_free_and_adsorbed_ang": {"S–F": [[1.663, 1.687], [1.662, 1.654], [1.562, 1.559], [1.562, 1.559]]}, "largest_move_in_the_slab_but_for_H_ang": {"Al": 0.01}, "shortest_distance_to_its_periodic_images_ang": 7.7}, "parts_of_the_energy_eV": {"straining_the_slab": 0.0, "straining_the_adsorbate": 0.01, "joining_the_two_in_those_shapes": -0.24}, "rVV10's_term_within_the_whole_eV": -0.17, "bader_charges_e": {"net_on_the_adsorbate's_atoms": -0.05}, "dipole_of_the_free_adsorbate_debye": 0.59, "work_function_clean_and_covered_eV": [4.87, 4.49], "vibrations": {"about": "Harmonic and unscaled. The slab is fixed. Modes against the surface are rough, and those under 100 cm⁻¹ aren't listed.", "free_per_cm": [860, 828, 718, 537, 518, 509, 451, 339, 217], "adsorbed_per_cm": [855, 829, 690, 521, 511, 499, 447, 335, 219], "change_of_zero_point_energy_on_adsorption_eV": 0.0}, "other_relaxed_structures": [{"binding": "1 of its F is bonded to 1 Al of the surface.", "closest_bonds": ["adsorbate F (which had bonds to 1 S) to surface Al, 1.84 Å"], "energy_from_the_same_zero_eV": -0.18}], "structure": {"about": "In Å, from the slab's nearest atom, with z along the outward normal.", "cell_ang": [[11.43, 0.0, 0.0], [-5.715, 8.082, 0.0], [0.0, 0.0, 27.0]], "adsorbate": ["S 0.01 1.23 4.10", "F -1.20 1.86 3.34", "F 1.22 1.85 3.33", "F 0.00 0.01 2.94", "F 0.02 2.57 5.07"], "nearest_atoms_of_the_slab": ["Al 0.00 0.00 0.00", "Ni 1.43 2.02 -0.21", "Ni -1.43 2.02 -0.21", "Ni -1.43 -2.02 -0.21", "Ni 1.43 -2.02 -0.21", "Al -2.86 0.00 -0.01", "Al 2.86 0.00 -0.01", "Al 0.00 4.04 -0.02", "Al 2.86 4.04 -0.01", "Al -2.86 4.04 -0.01"]}}, "as_the_other_functionals_relaxed_it": {"rev-vdW-DF2": {"lattice_longer_by_percent": 0.8, "distance_from_its_F_to_Al_ang": 3.1}, "vdW-DF2": {"lattice_longer_by_percent": 2.8, "distance_from_its_F_to_Al_ang": 3.23}}, "orbital_levels_from_the_vacuum_eV": {"about": "An empty level within 1.2 eV of the vacuum is left out.", "r²SCAN+rVV10": {"free_adsorbate": {"highest_filled": -8.72, "lowest_empty": -3.04}}}, "runs_below": "They are those on the slab with its adsorbate, and any that ran out of memory. The references' had like inputs, and are left out with their warnings. The first steps were stopped after six on purpose, which the DFT code can call a failure.", "run_times": ["relaxations with a learned potential, and not DFT (69 atoms): 22 s on one shared H100.", "search for poses with the learned potential PET-MAD-S 1.6.0 and D3 (69 atoms): 901 s on 16 vCPUs (Intel Xeon).", "r²SCAN+rVV10 first steps from several poses in the DFT code, 6 runs (69 atoms): 125 to 618 s each on 8 vCPUs (AMD EPYC).", "r²SCAN+rVV10 relaxation, 15 runs (69 atoms): 48 to 887 s each on 8 vCPUs (AMD EPYC, Intel Xeon).", "r²SCAN+rVV10 forces at displaced structures, for vibrations, in the DFT code, 2 runs (69 atoms): 879 to 970 s each on 8 vCPUs (AMD EPYC).", "r²SCAN+rVV10 single point, 4 runs (69 atoms): 236 to 310 s each on 8 vCPUs (AMD EPYC, Intel Xeon).", "rev-vdW-DF2 relaxation, 2 runs (69 atoms): 91 to 139 s each on 8 vCPUs (AMD EPYC).", "rev-vdW-DF2 single point, 2 runs (69 atoms): 58 to 70 s each on 8 vCPUs (AMD EPYC, Intel Xeon).", "vdW-DF2 relaxation, 2 runs (69 atoms): 262 to 437 s each on 8 vCPUs (AMD EPYC, Intel Xeon).", "vdW-DF2 single point, 2 runs (69 atoms): 59 to 63 s each on 8 vCPUs (AMD EPYC)."]}